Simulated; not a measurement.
{"formula": "Rb4H2ClF", "space_group": "P2/m", "property": "orbital make-up of the electronic states", "method": {"name": "r²SCAN+rVV10, with Löwdin's projections of the states", "program": "our DFT code", "known_error": "In our tests on 61 crystals, our DFT code and VASP agreed within 0.05 eV on a centre and 1 point on a share nine times in ten, but another choice of orbitals often changes a share by 10 to 60% of itself, and typically moves a centre by 0.1 eV, or by 0.3 for an early metal's d and 0.7 for a metal's p."}, "notes": ["Our DFT code projects the states on free atoms' orbitals, made orthogonal by Löwdin's method, and our own script averages over energy, so counts and shares are approximate.", "A shell's centre is the mean energy of the middle 80% of its filled states, over all its element's atoms, and its marks are the means around their 10% and 90% points. Its count includes its share of the bonds, so a formally empty shell has one too.", "What a shell has below the lowest energy that is counted, as in the 2s bands of N, O and F, is left out, so its count can be short.", "Energies are from the valence-band top, and states are counted down to −12 eV, or −17 for Rb 4p. A shell may have gaps between its marks, so its centre is a mean and needn't be a level. Weight in a distant band can pull a mark far out, and the centre too.", "The shares of the highest filled and the lowest empty state are means over any states that are degenerate with them. Those within 0.3 eV can differ, since a flatter band nearby can outweigh that state.", "These states are calculated without spin–orbit coupling, which would split Rb 4p.", "The remaining notes are on the crystal's structure and ground state.", "The gap in r²SCAN+rVV10 is typically 20 to 30% too narrow, by our tests."], "caution": "Some of these results are doubtful; see the notes after them.", "values": {"filled_shells": {"Rb 4p": {"electrons_per_atom": 6.0, "centre_eV": -10.43, "lower_mark_eV": -10.7, "upper_mark_eV": -10.3}, "H 1s": {"electrons_per_atom": 1.6, "centre_eV": -0.37, "lower_mark_eV": -0.8, "upper_mark_eV": 0.0}, "Cl 3p": {"electrons_per_atom": 5.8, "centre_eV": -2.81, "lower_mark_eV": -3.0, "upper_mark_eV": -2.6}, "F 2p": {"electrons_per_atom": 5.8, "centre_eV": -3.03, "lower_mark_eV": -3.1, "upper_mark_eV": -2.9}}, "shares_within_0.3_eV_of_the_valence_band_top_percent": {"H 1s": 84, "Cl 3p": 1, "the rest": 15}, "shares_within_0.3_eV_of_the_conduction_band_bottom_percent": {"H 1s": 1, "Cl 3p": 1, "the rest": 98}, "shares_of_the_highest_filled_state_percent": {"H 1s": 89, "Cl 3p": 1, "the rest": 10}, "shares_of_the_lowest_empty_state_percent": {"the rest": 100}}, "structure": {"cell": {"a": 7.38, "b": 4.26, "c": 7.423, "beta": 109.54}, "sites": [["Rb", "2m", 0.2391, 0, 0.7197], ["Rb", "2n", 0.2524, 0.5, 0.2713], ["H", "1a", 0, 0, 0], ["H", "1f", 0, 0.5, 0.5], ["Cl", "1e", 0.5, 0.5, 0], ["F", "1g", 0.5, 0, 0.5]], "relaxed_in": "r²SCAN+rVV10", "starting_structure": "a calculated one from the Alexandria database"}, "ground_state": {"method": "r²SCAN+rVV10", "program": "our DFT code", "energy_above_hull_meV_per_atom": 36, "magnetic_order": "none"}, "notes_on_the_results": {"notes": ["The highest energy at which Rb 4p holds most of the states is −10.19 eV, and the next band begins 7.00 eV above that.", "The rest of the states lies in shells that aren't named, such as most elements' outer s, or in no orbital, as between the atoms. At the conduction-band bottom it is so large that the named shells are a poor description. Most metals' empty p shells aren't projected on, so their neighbours' counts and shares take in part of that weight."]}, "run_times": {"this_property": ["Our DFT code, r²SCAN+rVV10 single point with density of states (8 atoms, 96 k-points, 832-point k-mesh for the density of states): 22 s on 16 vCPUs (Intel Xeon)."]}}